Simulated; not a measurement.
{"film": "amorphous In₂O₃", "defect": "an oxygen vacancy", "method": "Plane-wave PAW DFT in VASP 6.6.1, with the potentials In_d, Ga_d_GW, Zn, O and H, at 450 eV, in a periodic amorphous cell of about 72 metal atoms, made self-consistent at the one k-point (¼, ¼, ¼). Each run begins with a rough one in PBEsol, which in a charged cell gives a BRMIX warning, as it starts from neutral atoms. Every run is a single point at a structure that r²SCAN relaxed in our DFT code, in a cell that a learned potential had quenched. A defect's structure is a minimum from a search about one site. It needn't be the lowest there, nor its charge the stable one. The cell has one defect for about 100 O, and a uniform background cancels any charge. Its O are matched to the perfect film's by the least movement, which also names any vacant site, and a distance from the defect is from the nearest of that site and its H. r²SCAN and LAK are meta-GGAs, and HSE06 is a screened hybrid. A quadrupole coupling, as NMR sees it, is C_Q = eQV_zz/h, where V_zz is the largest principal value in size of the electric field gradient at the nucleus, with the atoms at rest and no spin. η is that tensor's asymmetry, from 0 to 1, and near 1 the sign of C_Q means little. Q is 2.85783 for ²H, −25.58 for ¹⁷O, 772 for ¹¹⁵In, 107 for ⁷¹Ga and 122 for ⁶⁷Zn, in mb (Pyykkö, Mol. Phys. 116, 1328, 2018), the last good to 8%. The cores are frozen, so their polarisation is left out. The atoms described are any H, any hydroxyl's O, the nearest metal to any H on metal and, where electrons are trapped, the nearby metal or pair of metals whose spheres gain most s electrons in r²SCAN. Beside an H, those must also match the metals that hold the electrons in our DFT code. If that leaves no O or no metal, the most changed one is added, which is that within 4 Å whose 1s level the defect moves most, up or down. In, Ga and Zn count as bonded to O within 2.65, 2.35 and 2.5 Å, and to H within 2.45, 2.2 and 2.25, and H to O within 1.3.", "film's_making": "The film is modelled by 7 cubic, periodic and stoichiometric cells of 180 atoms, with no surface and no hydrogen of their own. A learned potential cooled each from a melt, at 30 K/ps from 1,900 to 700 K, at no pressure. Most compositions were cooled more slowly, but those like this one then tend to crystallise. 5 more of this film's cells were dropped for beginning to crystallise. r²SCAN relaxed the cells to zero pressure, though a cube keeps a shear stress of about 1 GPa, and aged them: it put a vacancy (neutral, and +2) or a proton at each O, or a hydride beside each metal atom, relaxed, undid that and relaxed again, and kept any form that was over 0.04 eV lower with no O–O or metal–metal bond. A wider search can still find lower ones. A sputtered or ALD film isn't made so, and its structure may differ.", "known_errors": "Against PySCF's r²SCAN with all electrons in 11 small molecules, the gradients at In, Ga and Zn were on average 10 to 12% too small with the usual potentials, and 2 to 4% with semicore ones, which free the next s and p shells. With either they were about 4% too small at O, and 3% too large at H. In four cells of amorphous InGaZnO₄, semicore potentials raised In's by 10%, Ga's by 9% and Zn's by 4%. No value here is corrected for that. In five defects' cells with the usual potentials, a cutoff of 600 eV or four k-points moved an element's in r²SCAN by under 1% on average. No larger cell was tried, and no second code has repeated a film.", "lab_check": "Against seven measured couplings of Zn, Ga and O in crystalline oxides and hydroxides, r²SCAN's median miss was 20%, which misses our bar of 15%, LAK's 20% and HSE06's 18%. r²SCAN's were 20 to 26% too small at three Ga, 43% at the one Zn, and up to 17% too large at three O. With semicore potentials, which we tried afterwards, its median miss was 18%. We found none at In or H, or in a film.", "series": "Quadrupole couplings: oxygen vacancies in amorphous In₂O₃", "cell": {"name": "cell 3, site 153", "atoms_with_no_defect": "In72 O108", "side_Å": 13.46, "film's_density_g/cm³": 6.77}, "charge": "+2", "metals_about_the_vacant_site_in_the_perfect_film": "In4", "atoms_within_4_Å_of_the_defect_or_described_below,_by_their_numbers_in_this_cell,_xyz_in_Å": "the vacant site: 0.00 0.00 0.00; In 35: -0.82 1.54 -1.53; In 48: 2.15 1.16 0.37; In 2: 1.12 -2.23 0.46; O 155: -1.77 -0.18 1.84; In 26: -2.07 -1.54 0.13; O 105: 0.31 -2.10 -1.50; O 122: 2.49 -0.79 -0.52; O 177: 1.18 -1.02 2.17; O 171: -2.32 -0.06 -1.40; O 156: 0.62 2.08 1.68; O 74: 0.97 2.60 -0.91; O 170: 0.31 0.47 -2.91; In 65: -1.54 1.92 1.94; O 113: -0.77 -3.00 0.84; O 90: -2.23 2.34 -0.12; In 66: 1.68 -1.11 -2.77; In 52: -0.44 -0.74 3.51", "nuclei": [{"nucleus": "¹⁷O of atom 105", "is": "the most changed O within 4 Å", "neighbours_(and_how_many_O_each_metal_has)": "In at 2.04 Å (5 O), In at 2.12 Å (6 O), In at 2.13 Å (5 O)", "from_the_defect_Å": 2.6, "in_the_perfect_film": "In at 1.99 Å (5 O), In at 2.06 Å (6 O), In at 2.11 Å (6 O)", "moved_from_there_Å": 0.32, "in_the_perfect_film_in_r²SCAN": {"C_Q_MHz": 5.04, "η": 0.45}, "C_Q_MHz": {"r²SCAN": 3.63, "LAK": 3.28, "HSE06": 3.89}, "η": {"r²SCAN": 0.38, "LAK": 0.41, "HSE06": 0.37}}, {"nucleus": "¹¹⁵In of atom 35", "is": "the most changed metal within 4 Å", "neighbours": "O at 2.08, 2.09, 2.14, 2.18 and 2.20 Å; nearest metal In at 3.16 Å", "from_the_defect_Å": 2.32, "in_the_perfect_film": "O at 2.11, 2.14, 2.17, 2.19, 2.22 and 2.24 Å; nearest metal In at 3.21 Å", "moved_from_there_Å": 0.19, "in_the_perfect_film_in_r²SCAN": {"C_Q_MHz": 104, "η": 0.27}, "C_Q_MHz": {"r²SCAN": -201, "LAK": -200, "HSE06": -217}, "η": {"r²SCAN": 0.6, "LAK": 0.6, "HSE06": 0.6}}], "other_atoms_within_4_Å": {"columns": "the atom (and its neighbours), its distance from the defect in Å, C_Q in MHz in the perfect film in r²SCAN, the same here in r²SCAN, LAK and HSE06, and η here in r²SCAN", "rows": ["In 48 (5 O, was 6 O) 2.47 118 230 227 240 0.34", "In 2 (5 O, was 6 O) 2.54 203 211 207 221 0.31", "O 155 (In4) 2.56 1.93 1.87 1.71 1.98 0.80", "In 26 (5 O, was 6 O) 2.59 -130 154 151 163 0.71", "O 122 (In4) 2.66 2.27 -3.16 -3.12 -3.26 0.22", "O 177 (In3) 2.67 4.87 4.13 3.79 4.41 0.72", "O 171 (In4) 2.72 1.62 2.58 2.39 2.70 0.21", "O 156 (In4) 2.74 -2.54 -2.34 -2.17 -2.51 0.85", "O 74 (In4) 2.92 1.89 -2.61 -2.54 -2.68 0.20", "O 170 (In3) 2.97 5.04 6.08 5.60 6.40 0.14", "In 65 (6 O) 3.14 -259 -230 -228 -243 0.70", "O 113 (In3) 3.21 4.08 4.46 4.15 4.72 0.26", "O 90 (In4) 3.23 -1.86 2.29 2.18 2.37 0.85", "In 66 (6 O) 3.43 274 233 231 244 0.60", "In 52 (5 O) 3.61 -228 -215 -213 -225 0.41"]}, "run_times": ["r²SCAN ground state, with core levels and field gradients, in VASP, 2 runs (179 to 180 atoms): 461 to 606 s each on 16 vCPUs (Intel Xeon).", "LAK ground state, with core levels and field gradients, in VASP (179 atoms): 929 s on 16 vCPUs (AMD EPYC).", "HSE06 ground state, with core levels and field gradients, in VASP (179 atoms): 2,040 s on 16 vCPUs (AMD EPYC)."]}